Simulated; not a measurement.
{"formula": "CuV3O8", "space_group": "P-1", "property": "dielectric response", "method": {"name": "PBEsol+U (U = 7 eV on Cu and 2.4 eV on V) perturbation theory, at 0 K, in its magnetic order", "program": "dft", "known_error": "In our tests of PBEsol on magnetic insulators, nearly all with a U, the electronic permittivity was typically 17% above the measured one (17 crystals, whose mean errors ran from 5 to 40%), and the static one typically 15% off, mostly too high, and at worst by about 43% (19, many measured at room temperature)."}, "notes": ["The indices and the reflectance, at normal incidence, hold well below the gap and above the vibrations, and the polarisability is by Clausius and Mossotti's relation. A single permittivity is a mean over directions, and the single index and the reflectance follow from the mean electronic permittivity. The principal indices are listed lowest first, and the birefringence is their spread.", "Tensors have x along a and y in the plane of a and b, and a Born tensor is that of the atom at its site's listed position, with a row for each direction of the field. An element's sites are numbered in the structure's order.", "The listed frequencies are harmonic, at Γ and transverse, with each degenerate set given once. Stability away from Γ wasn't calculated.", "The remaining notes are on the crystal's structure and ground state.", "r²SCAN binds monovalent Cu in oxides too weakly against divalent Cu and the metal, by about 0.1 eV for each Cu atom in our test against measurement. So it makes Cu₂O unstable against CuO and Cu, though the real one is stable.", "r²SCAN can choose the wrong magnetic order, or give one to a crystal that really has none."], "caution": "Some of these results are doubtful; see the notes after them.", "values": {"static_permittivity": 18.1, "electronic_permittivity": 6.21, "ionic_permittivity": 11.9, "refractive_index": 2.49, "principal_refractive_indices": [2.377, 2.437, 2.655], "birefringence": 0.278, "reflectance_below_the_gap": 0.183, "electronic_polarisability_Å3_per_formula_unit": 23.0, "static_permittivity_tensor": [[14.7, -1.4, 0.3], [-1.4, 27.4, -3.6], [0.3, -3.6, 12.3]], "electronic_permittivity_tensor": [[5.92, -0.01, 0.11], [-0.01, 6.51, -0.67], [0.11, -0.67, 6.21]], "born_charges_e": [{"site": "Cu", "mean": 2.18, "tensor": [[2.23, 0.39, 0.87], [0.46, 1.47, -0.39], [-0.52, -1.02, 2.84]]}, {"site": "V1", "mean": 6.39, "tensor": [[5.64, 0.13, -1.67], [-0.89, 8.44, -2.27], [1.17, -0.09, 5.1]]}, {"site": "V2", "mean": 4.63, "tensor": [[4.71, -0.37, 0.17], [0.26, 5.33, -0.23], [-0.48, -0.89, 3.85]]}, {"site": "O1", "mean": -1.56, "tensor": [[-1.51, -0.42, 0.99], [-0.62, -0.73, 0.6], [1.7, 0.64, -2.44]]}, {"site": "O2", "mean": -2.14, "tensor": [[-2.7, -1.36, -1.26], [-1.54, -1.94, -0.97], [-1.15, -0.84, -1.77]]}, {"site": "O3", "mean": -2.3, "tensor": [[-3.39, 1.75, 0.53], [1.48, -1.73, -0.26], [0.04, 0.04, -1.78]]}, {"site": "O4", "mean": -2.92, "tensor": [[-1.04, 0.14, -0.02], [0.63, -5.89, 2.19], [-0.44, 1.61, -1.82]]}], "infrared_active_frequencies_cm-1": [103, 151, 179, 207, 226, 237, 280, 309, 312, 347, 398, 423, 438, 467, 639, 711, 822, 920], "permittivity_that_each_adds": [0.19, 0.82, 0.29, 0.53, 1.63, 0.02, 1.21, 0.22, 2.47, 0.04, 0.5, 0.32, 1.04, 0.43, 1.13, 0.53, 0.38, 0.17], "other_optical_frequencies_cm-1": [121, 160, 175, 225, 238, 327, 344, 374, 387, 408, 459, 595, 715, 901, 929], "highest_polar_longitudinal_frequency_cm-1": 984}, "structure": {"cell": {"a": 4.88, "b": 5.185, "c": 6.545, "alpha": 82.53, "beta": 88.49, "gamma": 66.71}, "sites": [["Cu", "1a", 0, 0, 0], ["V", "1b", 0, 0, 0.5], ["V", "2i", 0.3659, 0.3227, 0.7257], ["O", "2i", 0.2162, 0.2367, 0.939], ["O", "2i", 0.2323, 0.2128, 0.536], ["O", "2i", 0.2357, 0.8512, 0.2595], ["O", "2i", 0.2532, 0.6918, 0.6779]], "relaxed_in": "r²SCAN", "starting_structure": "a calculated one from the Open Quantum Materials Database"}, "ground_state": {"method": "r²SCAN", "program": "dft", "energy_above_hull_meV_per_atom": 27, "magnetic_order": "ferrimagnetic"}, "notes_on_the_results": {"notes": ["Perturbation theory here doesn't take r²SCAN with spin, so the crystal was relaxed again in PBEsol+U, with a U of 7 eV on Cu and 2.4 eV on V. These results are for that crystal, and the structure that is given is the one from which it began. The new cell is 0.8% larger, and its gap on the k-mesh is 0.84 eV.", "Of the 11.9 that the ions add to the mean permittivity, 2.47 comes from the vibration at 312 cm⁻¹ (kinetic energy 49% O, 34% V and 17% Cu), 1.63 from that at 226 cm⁻¹ (49% V and 43% O) and 1.21 from that at 280 cm⁻¹ (55% O, 34% V and 12% Cu). The lowest vibration that adds 0.1 or more is at 103 cm⁻¹ (66% Cu, 22% O and 12% V), and adds 0.19. The polar vibrations' mean frequency, weighted by what each adds and taken over inverse squares, is 267 cm⁻¹.", "The lowest optical vibration's kinetic energy is 66% Cu, 22% O and 12% V, and the highest one's 82% O and 18% V.", "With so narrow a gap the electronic permittivity can be far off.", "Whether it has a gap depends on its magnetic state, since it is a metal in at least one other that was tried.", "The structure's symmetry forbids piezoelectricity.", "The remaining notes are on the crystal's structure and ground state.", "The crystal's relaxation began in space group C2/m with 12 atoms in the primitive cell, and didn't keep that symmetry.", "Without a U, the gap in r²SCAN of a compound with moments on an open d shell can be several times too narrow."]}, "run_times": {"this_property": ["PBEsol+U single point, 5 runs (spin-polarised): from 14 s (24 atoms, 36 k-points) to 77 s (24 atoms, 144 k-points) on 16 vCPUs, summing to 3.5 min.", "PBEsol+U single point, 2 runs (24 atoms, 18 k-points, spin-polarised, light settings): 8 to 10 s each on 4 vCPUs (AMD EPYC).", "PBEsol+U search for the lowest filling of the orbitals, 2 runs (24 atoms, 12 k-points, spin-polarised, light settings): 8 to 51 s each on 4 vCPUs (AMD EPYC).", "PBEsol+U relaxation (24 atoms, 72 k-points, spin-polarised, 8 steps): 4.2 min on 16 vCPUs (Intel Xeon).", "PBEsol+U single point with band energies, 3 runs (12 atoms, 252 k-points, spin-polarised): from 28 s (bands at 15 k-points) to 34 s (bands at 396 k-points) on 16 vCPUs, summing to 91 s.", "PBEsol+U DFPT Γ-point phonons, permittivity and Born charges with their ground state (12 atoms, 168 k-points, 192-point k-mesh for the field's response in a reduced basis, spin-polarised): 46 min on 16 vCPUs (Intel Xeon).", "Together these used 15 vCPU-hours."]}}